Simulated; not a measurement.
{"formula": "Sr6RhAu2", "space_group": "P2_1/c", "property": "electric field gradients and quadrupole couplings", "method": {"name": "r²SCAN", "program": "dft", "known_error": "These runs use's own PAW data, which differ from the ground state's."}, "notes": ["The gradients are for atoms at rest. Vzz is the tensor's principal value of largest size. A coupling is the size of eQVzz/h, for the isotope's tabulated quadrupole moment Q (Stone, IAEA, INDC(NDS)-0833, 2021). A site's number counts its element's sites in the structure's order.", "Spin–orbit coupling is left out, which can move the gradients at and beside Au. In our tests it moved some heavy elements' by next to nothing, and Bi's in Bi₂Se₃ by over half."], "caution": "Some of these results are doubtful; see the notes after them.", "structure": {"cell": {"a": 7.445, "b": 8.189, "c": 13.018, "beta": 122.86}, "sites": [["Sr", "4e", 0.0897, 0.0474, 0.2437], ["Sr", "4e", 0.2357, 0.6888, 0.0719], ["Sr", "4e", 0.3871, 0.1701, 0.0656], ["Rh", "2a", 0, 0, 0], ["Au", "4e", 0.3032, 0.1143, 0.753]], "relaxed_in": "r²SCAN", "starting_structure": "a calculated one from the Alexandria database"}, "values": {"sites": {"Sr1": {"Vzz_1e21_V_per_m2": -3.11, "asymmetry": 0.84, "isotope": "87Sr", "quadrupole_coupling_size_MHz": 22.9, "highest_NQR_line_MHz": 3.59}, "Sr2": {"Vzz_1e21_V_per_m2": -3.54, "asymmetry": 0.88, "isotope": "87Sr", "quadrupole_coupling_size_MHz": 26.1, "highest_NQR_line_MHz": 4.07}, "Sr3": {"Vzz_1e21_V_per_m2": -2.12, "asymmetry": 0.76, "isotope": "87Sr", "quadrupole_coupling_size_MHz": 15.7, "highest_NQR_line_MHz": 2.48}, "Rh": {"Vzz_1e21_V_per_m2": 1.07, "asymmetry": 1.0}, "Au": {"Vzz_1e21_V_per_m2": 8.38, "asymmetry": 0.91, "Vzz_axis": "at 15° to its shortest bond (to Sr)", "isotope": "197Au", "quadrupole_coupling_size_MHz": 111, "highest_NQR_line_MHz": 62.5}}}, "ground_state": {"method": "r²SCAN", "program": "dft", "energy_above_hull_meV_per_atom": 10, "magnetic_order": "none"}, "notes_on_the_results": {"notes": ["By Löwdin's projections in the DFT code, Au's d orbitals hold 9.72 electrons, and dxy + dx²−y² − (dxz + dyz)/2 − dz² is +0.01, with z along the axis of Vzz. These counts move charge from anions to cations, so they compare only between sites with like neighbours, and to about 0.03 electron. A positive imbalance makes Vzz more positive, but uneven p orbitals, which aren't counted, often outweigh it.", "The gradient at Au is less sure than the known error says. Those of linear gold(I) were 11 to 38% too small, and those of square-planar gold(III) up to 1.9 mm/s off, most of all where the measured one is near zero.", "At Sr1, Sr2, Sr3 and Rh, a coarser mesh of k-points may change the gradient by up to a quarter, or by 0.04 × 10²¹ V/m² where it is small.", "Where the asymmetry is near 1, Vzz's sign and axis say little."]}, "run_times": {"this_property": ["r²SCAN single point with electric field gradients (18 atoms, 280 k-points): 3.5 min on 16 vCPUs (Intel Xeon).", "r²SCAN single point with electric field gradients on a coarser k-mesh as a check (18 atoms, 140 k-points): 91 s on 4 vCPUs (Intel Xeon).", "r²SCAN single point (18 atoms, 140 k-points): 54 s on 16 vCPUs (Intel Xeon).", "Together these used 77 vCPU-minutes."]}}